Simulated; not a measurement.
{"material": "amorphous SiO₂/largely crystalline HfO₂ with an oxide layer of 50% Al and 50% Mg", "family": "dipole layers between amorphous silica and largely crystalline hafnia", "design": {"dopant": "Al", "codopant": "Mg", "share": 50}, "added_cations_1e14_per_cm2": {"Al": 3.63, "Mg": 3.63}, "method": "Learned potentials made this structure. NEP89 quenched the two films, and PET-MAD relaxed them, and then, with every mass set to 25 u, melted the middle of the stack at 5000 K, held it at 3200 K for 4.5 ps, cooled it to 1400 K in 9 ps and then to 100 K, and relaxed it. r²SCAN at 500 eV (PAW, Γ point, dipole correction) then relaxed it for up to 12 steps, towards 0.12 eV/Å. Atoms tagged 0 stayed where the potentials put them, and those tagged 2 moved as one body. The undoped stacks' and crystalline oxides' values were calculated beforehand in the DFT code, with the same PAW files. A threshold shift is the vacuum step of a blank, which is the same stack with a layer of HfO₂, less this stack's.", "check_against_measurements": "This method missed its check: for six elements, differences between mean shifts were 0.32 V off, where 0.25 was allowed and predicting no change gives 0.44. That supports a large change's direction, and not its size. The other quantities are unchecked. Measured with Al alone, in other stacks: +40 mV for each 10¹⁴/cm² (Suarez-Segovia et al., IEEE Electron Device Letters), and +0.12 V for 0.56 nm of its oxide (Zheng et al., IEEE Transactions on Electron Devices, 2022).", "limits": "There is no silicon channel, gate metal or fixed charge, and the layer was put at the interface by hand. The potentials have no explicit long-range electrostatics. PET-MAD's energies favour large dipoles more than r²SCAN's do, so it probably exaggerates differences between layers. The slab's free faces can set its gap. The melt's height is fixed by an assumed volume for each oxide, which the added thickness mostly repeats.", "note": "This is one small glass. Its step scatters from glass to glass by 0.6 to 1.2 V, depending on the layer, so only the mean of many is a prediction. A state's shares are as the DFT code divides it among the atoms, and another division would give other shares.", "zero_of_the_shifts": "The blank only adds HfO₂ to HfO₂, which should shift nothing, yet its vacuum step lies 0.26 ± 0.05 V from that of the stack with no layer, for an unknown cause. So the zero of these shifts is unsure by about that much, and those from the blank were mostly more negative than the measured ones.", "threshold_shift_of_all_cells_V": {"mean": -0.264, "standard_error": 0.083, "cells": 128, "mean_from_the_stack_with_no_layer": 0.0}, "r2SCAN": {"vacuum_step_hafnia_less_silica_eV": -2.421, "slab_gap_eV": 3.233, "highest_filled_state_shares": {"O": 0.95, "Si": 0.03, "Hf": 0.0, "Mg": 0.01, "Al": 0.0}, "lowest_empty_state_shares": {"O": 0.44, "Si": 0.0, "Hf": 0.55, "Mg": 0.0, "Al": 0.01}, "threshold_shift_V": 0.804, "largest_force_left_eV_per_angstrom": 0.055, "dopants": {"Al": {"effective_coordination_number": 4.16, "oxygen_bond_angstrom": 1.802, "share_of_its_oxygens_on_Si": 0.29, "share_of_its_oxygens_on_Hf": 0.82}, "Mg": {"effective_coordination_number": 4.06, "oxygen_bond_angstrom": 2.056, "share_of_its_oxygens_on_Si": 0.87, "share_of_its_oxygens_on_Hf": 0.33}}, "Si_O_Si_bridges": 39, "oxygens_on_one_Si": 18, "O_O_bonds": 0}, "structure_from_the_learned_potentials": {"cell_angstrom": [10.5, 10.5, 28.0], "elements": "O O O O Si O Si O O O O O Si O O Si Si Si O Si Si O O O Si O Si O O Si O O O Si O O O O O Si Si O O Si O O O O O Si Si O O O O O O Si Si O Si O O O Si Si O O Si O O Si O O Hf Hf O O O O O O O O O Hf Hf O Hf O Hf Hf Hf Hf O O Hf O Hf O O O O O O O O Hf Hf O Hf Hf Hf O O O Hf O O O O O O Hf O Hf O O O O O O Hf Hf O O O Hf O O O O Hf Hf Mg Mg O O Al O O O Mg O Al O Mg Al O O Al O", "tags": "101100001101111010111001000011101101111100010001011101000000111001010010112112121122211212111222212212111212222211222221211211111212212111122212111111111111111111", "positions_angstrom": [[2.623, 7.372, 10.29], [8.443, 6.073, 7.69], [8.512, 8.227, 12.013], [5.398, 0.027, 11.834], [9.724, 2.888, 8.171], [2.887, 0.908, 7.876], [4.263, 3.494, 6.843], [10.034, 6.24, 5.68], [0.771, 9.16, 10.001], [4.803, 1.461, 14.155], [4.219, 4.968, 6.177], [9.133, 6.368, 10.245], [3.258, 1.888, 9.179], [5.211, 7.096, 10.296], [1.91, 4.502, 12.354], [7.697, 0.242, 5.701], [4.929, 3.04, 13.809], [8.454, 5.959, 6.057], [6.878, 1.975, 10.724], [3.426, 4.703, 11.903], [5.555, 6.728, 11.872], [3.634, 6.554, 8.038], [2.22, 6.694, 5.874], [4.461, 3.441, 12.235], [1.938, 1.7, 6.789], [7.77, 4.581, 5.466], [6.352, 8.117, 5.96], [4.83, 7.526, 5.816], [7.414, 4.425, 9.436], [5.895, 0.627, 10.446], [9.182, 3.006, 11.801], [3.028, 2.708, 6.087], [8.909, 8.838, 8.877], [8.683, 5.3, 9.094], [8.655, 2.882, 6.984], [9.249, 1.875, 9.392], [5.416, 8.023, 12.864], [2.232, 3.039, 15.988], [2.179, 2.226, 10.292], [8.564, 1.852, 10.871], [7.491, 9.409, 8.344], [9.236, 10.458, 5.257], [0.541, 7.594, 7.775], [1.597, 8.299, 11.089], [6.641, 9.567, 5.228], [3.904, 3.24, 8.436], [10.012, 4.357, 8.806], [6.662, 9.993, 9.606], [6.643, 8.289, 7.543], [3.823, 6.532, 9.639], [9.416, 6.902, 11.731], [2.222, 9.282, 12.173], [7.672, 0.173, 7.335], [0.553, 7.301, 11.874], [0.144, 10.117, 7.542], [0.609, 8.67, 5.373], [5.844, 3.1, 6.672], [0.024, 8.908, 8.623], [0.727, 7.261, 6.174], [7.322, 1.73, 5.149], [9.762, 4.178, 15.598], [6.478, 3.543, 14.01], [3.771, 5.002, 10.311], [1.306, 0.767, 5.617], [0.179, 10.134, 5.912], [8.677, 9.714, 12.706], [0.671, 2.4, 7.59], [9.446, 5.779, 12.878], [3.73, 6.478, 6.441], [7.495, 7.1, 5.414], [4.622, 1.214, 9.727], [7.357, 3.101, 6.055], [5.761, 6.449, 14.864], [5.205, 3.437, 17.011], [7.449, 7.093, 22.423], [0.773, 3.843, 18.754], [4.181, 8.89, 14.98], [8.596, 1.844, 22.851], [4.807, 5.213, 19.291], [8.923, 3.595, 21.038], [4.979, 1.876, 19.153], [1.775, 10.183, 14.905], [3.346, 5.34, 22.849], [0.949, 3.591, 20.845], [0.91, 8.843, 22.804], [0.949, 1.587, 15.343], [9.52, 9.227, 17.215], [8.598, 8.842, 22.851], [6.206, 3.619, 18.739], [6.197, 3.596, 20.839], [2.776, 9.465, 16.478], [3.624, 2.061, 17.409], [4.321, 7.008, 18.586], [7.449, 3.593, 22.425], [3.352, 8.847, 22.848], [6.156, 8.845, 22.792], [4.788, 8.846, 21.318], [4.131, 6.178, 16.844], [10.04, 8.844, 21.329], [3.351, 1.844, 22.847], [10.193, 2.114, 19.18], [3.668, 3.593, 21.03], [7.127, 5.287, 17.958], [4.115, 6.071, 12.55], [2.742, 8.193, 18.376], [3.672, 7.094, 21.038], [4.609, 0.149, 17.209], [4.788, 1.845, 21.318], [7.452, 0.092, 22.424], [0.907, 1.845, 22.806], [10.04, 1.844, 21.33], [2.202, 3.592, 22.428], [6.073, 0.071, 18.633], [8.277, 4.76, 15.346], [8.921, 7.097, 21.033], [6.152, 5.344, 22.795], [2.202, 7.093, 22.429], [6.198, 7.092, 20.837], [0.951, 7.096, 20.844], [9.81, 5.406, 19.214], [3.672, 0.096, 21.031], [7.824, 9.888, 18.071], [9.896, 3.533, 17.144], [2.206, 0.093, 22.43], [10.006, 2.864, 14.704], [8.383, 6.666, 18.733], [9.845, 0.736, 16.626], [2.621, 6.55, 14.576], [2.11, 0.742, 17.092], [0.904, 5.348, 22.796], [7.472, 2.107, 18.222], [8.594, 5.346, 22.848], [4.785, 5.343, 21.32], [6.228, 4.828, 15.673], [6.156, 1.846, 22.792], [5.301, 8.727, 19.095], [1.559, 5.71, 17.864], [5.469, 10.041, 13.674], [10.085, 8.301, 18.991], [8.924, 0.093, 21.039], [0.95, 0.092, 20.849], [6.199, 0.093, 20.838], [2.573, 5.139, 15.978], [10.036, 5.347, 21.324], [0.971, 2.751, 11.768], [6.02, 3.951, 10.579], [0.519, 5.191, 15.323], [8.714, 0.361, 11.535], [1.126, 7.441, 18.309], [8.636, 7.446, 17.002], [2.556, 3.134, 18.611], [1.238, 1.484, 13.28], [8.1, 4.361, 13.007], [0.901, 8.482, 16.793], [9.164, 1.938, 17.774], [10.08, 9.711, 13.476], [0.909, 5.918, 13.459], [4.295, 7.208, 14.22], [6.613, 5.524, 11.922], [4.208, 4.154, 14.779], [1.233, 10.226, 13.237], [7.429, 9.97, 13.742]]}, "structure_after_r2SCAN": {"cell_angstrom": [10.5, 10.5, 28.0], "elements": "O O O O Si O Si O O O O O Si O O Si Si Si O Si Si O O O Si O Si O O Si O O O Si O O O O O Si Si O O Si O O O O O Si Si O O O O O O Si Si O Si O O O Si Si O O Si O O Si O O Hf Hf O O O O O O O O O Hf Hf O Hf O Hf Hf Hf Hf O O Hf O Hf O O O O O O O O Hf Hf O Hf Hf Hf O O O Hf O O O O O O Hf O Hf O O O O O O Hf Hf O O O Hf O O O O Hf Hf Mg Mg O O Al O O O Mg O Al O Mg Al O O Al O", "tags": "101100001101111010111001000011101101111100010001011101000000111001010010112112121122211212111222212212111212222211222221211211111212212111122212111111111111111111", "positions_angstrom": [[2.718, 7.274, 10.287], [8.443, 6.073, 7.69], [8.662, 8.188, 12.018], [5.43, 0.051, 11.838], [9.724, 2.888, 8.171], [2.887, 0.908, 7.876], [4.263, 3.494, 6.843], [10.034, 6.24, 5.68], [0.828, 9.109, 9.983], [4.982, 1.424, 14.198], [4.219, 4.968, 6.177], [9.184, 6.347, 10.241], [3.304, 1.877, 9.166], [5.327, 7.054, 10.219], [2.094, 4.459, 12.374], [7.697, 0.242, 5.701], [5.151, 2.975, 13.753], [8.454, 5.959, 6.057], [6.97, 1.933, 10.758], [3.598, 4.651, 11.886], [5.735, 6.689, 11.775], [3.634, 6.554, 8.038], [2.22, 6.694, 5.874], [4.633, 3.375, 12.196], [1.938, 1.7, 6.789], [7.77, 4.581, 5.466], [6.352, 8.117, 5.96], [4.83, 7.526, 5.816], [7.45, 4.389, 9.404], [5.946, 0.628, 10.445], [9.319, 2.939, 11.775], [3.028, 2.708, 6.087], [8.912, 8.841, 8.887], [8.698, 5.298, 9.083], [8.655, 2.882, 6.984], [9.274, 1.842, 9.358], [5.618, 7.994, 12.754], [2.52, 2.929, 15.894], [2.256, 2.194, 10.306], [8.658, 1.801, 10.852], [7.491, 9.409, 8.344], [9.236, 10.458, 5.257], [0.541, 7.594, 7.775], [1.703, 8.241, 11.026], [6.641, 9.567, 5.228], [3.904, 3.24, 8.436], [10.012, 4.357, 8.806], [6.684, 9.966, 9.629], [6.643, 8.289, 7.543], [3.923, 6.478, 9.611], [9.541, 6.856, 11.716], [2.396, 9.207, 12.078], [7.672, 0.173, 7.335], [0.674, 7.256, 11.842], [0.144, 10.117, 7.542], [0.609, 8.67, 5.373], [5.844, 3.1, 6.672], [0.024, 8.908, 8.623], [0.727, 7.261, 6.174], [7.322, 1.73, 5.149], [10.043, 4.038, 15.493], [6.7, 3.462, 13.914], [3.928, 4.95, 10.298], [1.306, 0.767, 5.617], [0.179, 10.134, 5.912], [8.85, 9.684, 12.663], [0.671, 2.4, 7.59], [9.605, 5.73, 12.86], [3.73, 6.478, 6.441], [7.495, 7.1, 5.414], [4.706, 1.243, 9.69], [7.357, 3.101, 6.055], [6.081, 6.383, 14.695], [5.593, 3.255, 16.841], [7.886, 6.886, 22.243], [1.194, 3.619, 18.578], [4.458, 8.775, 14.909], [9.034, 1.637, 22.67], [5.203, 5.013, 19.125], [9.36, 3.388, 20.858], [5.363, 1.686, 18.984], [2.016, 10.028, 14.805], [3.783, 5.133, 22.668], [1.386, 3.384, 20.665], [1.347, 8.636, 22.623], [1.245, 1.471, 15.243], [9.889, 9.036, 17.068], [9.035, 8.635, 22.671], [6.586, 3.421, 18.558], [6.634, 3.389, 20.658], [3.061, 9.31, 16.353], [4.018, 1.888, 17.215], [4.692, 6.814, 18.436], [7.886, 3.387, 22.244], [3.789, 8.64, 22.667], [6.593, 8.638, 22.612], [5.225, 8.639, 21.137], [4.572, 5.962, 16.7], [10.477, 8.637, 21.148], [3.788, 1.637, 22.667], [10.61, 1.896, 19.015], [4.105, 3.387, 20.85], [7.507, 5.116, 17.846], [4.316, 6.02, 12.506], [3.121, 8.016, 18.242], [4.11, 6.887, 20.858], [4.994, -0.015, 17.043], [5.225, 1.639, 21.137], [7.889, -0.114, 22.244], [1.344, 1.638, 22.625], [10.477, 1.638, 21.15], [2.639, 3.385, 22.248], [6.452, -0.114, 18.456], [8.55, 4.608, 15.273], [9.358, 6.89, 20.852], [6.588, 5.138, 22.615], [2.639, 6.887, 22.248], [6.636, 6.885, 20.656], [1.388, 6.89, 20.664], [10.236, 5.222, 19.038], [4.108, -0.11, 20.851], [8.197, 9.666, 17.94], [10.232, 3.342, 17.019], [2.643, -0.114, 22.249], [10.31, 2.743, 14.582], [8.777, 6.477, 18.6], [10.184, 0.549, 16.503], [2.886, 6.514, 14.552], [2.468, 0.6, 16.957], [1.341, 5.141, 22.616], [7.845, 1.882, 18.101], [9.031, 5.14, 22.667], [5.222, 5.136, 21.139], [6.496, 4.788, 15.58], [6.593, 1.64, 22.611], [5.681, 8.53, 18.931], [2.002, 5.547, 17.776], [5.658, 9.992, 13.636], [10.473, 8.142, 18.869], [9.361, -0.113, 20.858], [1.387, -0.114, 20.668], [6.636, -0.114, 20.658], [2.881, 5.023, 15.854], [10.473, 5.14, 21.143], [1.09, 2.714, 11.786], [6.091, 3.885, 10.555], [0.787, 5.078, 15.26], [8.856, 0.308, 11.482], [1.509, 7.259, 18.218], [9.015, 7.252, 16.873], [2.983, 2.946, 18.469], [1.523, 1.388, 13.209], [8.273, 4.308, 12.912], [1.253, 8.263, 16.683], [9.529, 1.747, 17.645], [10.268, 9.7, 13.411], [1.086, 5.894, 13.427], [4.567, 7.122, 14.123], [6.774, 5.477, 11.844], [4.455, 4.118, 14.703], [1.44, 10.143, 13.155], [7.607, 9.962, 13.7]]}, "run_times": ["melt and quench of 2 cells with the learned potential PET-MAD, 64 runs (162 atoms): 2,383 to 5,736 s each on 4 vCPUs (AMD EPYC, Intel Xeon).", "r²SCAN relaxation, 128 runs (162 atoms): 90 to 1,083 s each on 16 vCPUs (AMD EPYC, Intel Xeon).", "HSE06 single point, 4 runs (162 atoms): 473 to 665 s each on 16 vCPUs (AMD EPYC, Intel Xeon)."]}